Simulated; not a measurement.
{"formula": "CaB3O3(OH)5·4H2O", "space_group": "P2_1/c", "property": "relaxed structure and ground state", "method": {"name": "r²SCAN+D4", "program": "dft", "in_general": "The crystal is relaxed with density functional theory in a plane-wave PAW code, using r²SCAN+D4, with spin. That is r²SCAN, a meta-GGA functional, with the D4 correction for dispersion forces. DFT starts from a learned potential's guess (PET-MAD or PET-OMat) where that lies near the starting structure, and from the starting structure too where the guess goes far. A few collinear magnetic orders are tried wherever a moment survives, and the relaxation keeps the starting symmetry unless such an order lowers it. All this is at 0 K, for perfectly ordered crystals, without zero-point energy, spin–orbit coupling or a Hubbard U. D4 adds an attraction between pairs of atoms, whose strength goes by their elements, their numbers of neighbours and their estimated charges, and a term for triples. For many elements the pairs' strength can change abruptly with the number of neighbours, which put steps of up to 40 meV per atom in the energies of their measured crystals as we scaled the cells. Such steps turned up with Be, Na, Mg, K, Ca, Cr, Mn, Fe, Co, Ni, Rb, Sr, Tc, Ru, Pd, In, Sn, Cs, Ba, Eu, Re, Os, Tl and Pb, though seldom with some of them. Smaller ones, of up to about 7 meV per atom, also turned up with some of the other elements, most often Mo and W."}, "notes": ["The dispersion term of r²SCAN+D4 can change abruptly with an atom's number of neighbours. As we scaled measured crystals' cells, this put steps of up to 25 meV per atom in the energies of some with Ca. We didn't check this crystal or its elements' references for such a step. One could make its cell and energy wrong."], "values": {"volume_Å3_per_atom": 8.17, "density_g_per_cm3": 1.95, "formation_energy_eV_per_atom": -1.656, "band_gap_eV": 5.7, "least_direct_gap_eV": 5.7, "magnetic_order": "none"}, "structure": {"cell": {"a": 8.274, "b": 11.943, "c": 10.522, "beta": 114.33}, "sites": [["Ca", "4e", 0.1538, 0.1333, 0.0319], ["H", "4e", 0.0216, 0.7062, 0.7876], ["H", "4e", 0.1927, 0.7378, 0.0194], ["H", "4e", 0.2296, -0.028, 0.4521], ["H", "4e", 0.1677, 0.1172, 0.5855], ["H", "4e", 0.2994, 0.0921, 0.3226], ["H", "4e", 0.3354, 0.5977, 0.6429], ["H", "4e", 0.3374, 0.6092, 0.8319], ["H", "4e", 0.3537, 0.1614, 0.6004], ["H", "4e", 0.3913, 0.0948, 0.8928], ["H", "4e", 0.3548, 0.7358, 0.8082], ["H", "4e", 0.3538, 0.2194, 0.335], ["H", "4e", 0.4316, 0.6201, 0.1692], ["H", "4e", 0.4887, 0.647, 0.4703], ["B", "4e", 0.0197, 0.5363, 0.7592], ["B", "4e", 0.1789, 0.6028, 0.4317], ["B", "4e", 0.2226, 0.57, 0.2119], ["O", "4e", -0.0098, 0.6526, 0.7117], ["O", "4e", 0.0246, 0.5312, 0.366], ["O", "4e", 0.0916, 0.0071, 0.6658], ["O", "4e", 0.1086, 0.7106, 0.4548], ["O", "4e", 0.208, 0.5177, 0.8547], ["O", "4e", 0.2259, 0.1752, 0.5541], ["O", "4e", 0.2752, 0.6212, 0.3392], ["O", "4e", 0.3065, 0.5948, 0.1256], ["O", "4e", 0.3005, 0.5495, 0.5609], ["O", "4e", 0.351, 0.1512, 0.2827], ["O", "4e", 0.3946, 0.1571, 0.9522], ["O", "4e", 0.4109, 0.6644, 0.8075]], "relaxed_in": "r²SCAN+D4", "starting_structure": "one from the Crystallography Open Database (Clark, Acta Crystallographica, 1959, doi:10.1107/S0365110X59000457), to which we added H by geometry", "before_relaxation": {"space_group": "P2_1/c", "cell": {"a": 8.405, "b": 12.06, "c": 10.63, "beta": 114}, "sites": [["Ca", "4e", 0.16, 0.129, 0.022], ["H", "4e", 0.0565, 0.7186, 0.7778], ["H", "4e", 0.154, 0.7328, 0.0218], ["H", "4e", 0.2016, 0.0012, 0.4505], ["H", "4e", 0.2063, 0.1214, 0.6147], ["H", "4e", 0.2621, 0.113, 0.2819], ["H", "4e", 0.3215, 0.5918, 0.6401], ["H", "4e", 0.3351, 0.6268, 0.8426], ["H", "4e", 0.3404, 0.1774, 0.5594], ["H", "4e", 0.3449, 0.0835, 0.882], ["H", "4e", 0.3817, 0.7485, 0.8033], ["H", "4e", 0.3879, 0.2204, 0.3163], ["H", "4e", 0.4121, 0.5927, 0.134], ["H", "4e", 0.4874, 0.6446, 0.5036], ["B", "4e", 0.024, 0.533, 0.768], ["B", "4e", 0.165, 0.608, 0.427], ["B", "4e", 0.211, 0.578, 0.206], ["O", "4e", 0.01, 0.652, 0.72], ["O", "4e", 0.018, 0.532, 0.361], ["O", "4e", 0.081, 0.01, 0.664], ["O", "4e", 0.088, 0.708, 0.457], ["O", "4e", 0.213, 0.514, 0.863], ["O", "4e", 0.216, 0.166, 0.54], ["O", "4e", 0.248, 0.631, 0.326], ["O", "4e", 0.29, 0.601, 0.123], ["O", "4e", 0.296, 0.56, 0.548], ["O", "4e", 0.356, 0.15, 0.264], ["O", "4e", 0.385, 0.149, 0.943], ["O", "4e", 0.414, 0.669, 0.812]]}}, "notes_on_the_results": {"notes": ["Relaxed CaB₃O₃(OH)₅·4H₂O: space group P2_1/c, 116 atoms in the primitive cell, 8.17 Å³ per atom, 1.95 g/cm³", "Neighbours: Ca has 8 O at 2.35 to 2.55 Å. H1, H3, H4, H6, H8, H10, H11 and H13 have 1 O at 0.97 to 0.98 Å, and face 1 O at 1.76 to 1.91 Å (O–H···O 159 to 176°). H2 has 1 O at 0.97 Å, and faces 1 O at 2.05 Å (O–H···O 162°). H5, H7 and H12 have 1 O at 0.99 to 1.00 Å, and face 1 O at 1.62 to 1.70 Å (O–H···O 167 to 174°). H9 has 1 O at 0.96 Å, and faces 1 O at 2.73 Å (O–H···O 141°, beyond van der Waals contact). B1 and B2 have 4 O at 1.45 to 1.51 Å. B3 has 3 O (1 at 1.35, 1 at 1.37 and 1 at 1.38 Å). O1, O4 and O9 have 1 H at 0.97 to 0.98 Å, 1 B at 1.46 to 1.47 Å and 1 Ca at 2.35 to 2.45 Å. O2 has 2 B at 1.45 and 1.46 Å (127° apart) and 2 Ca at 2.47 and 2.55 Å. O3 and O7 have 2 B at 1.35 to 1.51 Å (122 to 124° apart). O5 and O8 have 1 H at 0.97 to 0.99 Å and 1 B at 1.38 to 1.48 Å. O6, O10 and O11 have 2 H at 0.96 to 1.00 Å (101 to 107° apart) and 1 Ca at 2.35 to 2.48 Å. O12 has 2 H at 0.97 and 1.00 Å (103° apart). The shortest Ca–Ca distance is 3.96 Å.", "The strongest bonds, judged by their lengths, form separate Ca₂H₂₂B₆O₂₂ and H₂O groups, and the shortest contact between those is H–O at 1.62 Å. Between atoms other than H it is O–O at 2.61 Å.", "DFT ends in this structure from the starting structure. From a learned potential's guess it ends instead in another form, with space group P2_1/c and 8.12 Å³ per atom, which is 3 meV per atom lower.", "Written out, that form is {\"group\": \"P2_1/c\", \"cell\": {\"a\": 8.195, \"b\": 12.001, \"c\": 10.498, \"beta\": 114.22}, \"sites\": [[\"Ca\", \"4e\", 0.1656, 0.129, 0.0348], [\"H\", \"4e\", 0.0275, 0.7075, 0.7832], [\"H\", \"4e\", 0.1776, 0.7359, 0.0147], [\"H\", \"4e\", 0.2301, -0.0298, 0.4516], [\"H\", \"4e\", 0.1703, 0.1221, 0.5785], [\"H\", \"4e\", 0.3047, 0.0917, 0.3255], [\"H\", \"4e\", 0.3259, 0.6057, 0.64], [\"H\", \"4e\", 0.3386, 0.6133, 0.8335], [\"H\", \"4e\", 0.3608, 0.1651, 0.5976], [\"H\", \"4e\", 0.2875, 0.1178, 0.8265], [\"H\", \"4e\", 0.3609, 0.7411, 0.8185], [\"H\", \"4e\", 0.3604, 0.2188, 0.3337], [\"H\", \"4e\", 0.4234, 0.6206, 0.1625], [\"H\", \"4e\", 0.5134, 0.6073, 0.5647], [\"B\", \"4e\", 0.0222, 0.5378, 0.7571], [\"B\", \"4e\", 0.1744, 0.6079, 0.4257], [\"B\", \"4e\", 0.2168, 0.5702, 0.2084], [\"O\", \"4e\", -0.0027, 0.6533, 0.708], [\"O\", \"4e\", 0.0246, 0.5301, 0.3682], [\"O\", \"4e\", 0.096, 0.0145, 0.6701], [\"O\", \"4e\", 0.0957, 0.7119, 0.4493], [\"O\", \"4e\", 0.2093, 0.5168, 0.8544], [\"O\", \"4e\", 0.2316, 0.1798, 0.5497], [\"O\", \"4e\", 0.2614, 0.6281, 0.3292], [\"O\", \"4e\", 0.2978, 0.5942, 0.119], [\"O\", \"4e\", 0.3095, 0.5611, 0.5575], [\"O\", \"4e\", 0.3582, 0.1489, 0.2846], [\"O\", \"4e\", 0.3725, 0.1465, 0.9152], [\"O\", \"4e\", 0.411, 0.669, 0.8093]]}", "Neighbours in that form: Ca has 8 O at 2.35 to 2.53 Å. H1, H3, H4, H6, H10 and H11 have 1 O at 0.97 to 0.98 Å, and face 1 O at 1.79 to 1.87 Å (O–H···O 162 to 178°). H2 and H9 have 1 O at 0.97 Å, and face 1 O at 2.04 to 2.14 Å (O–H···O 163 to 164°). H5, H7, H8, H12 and H13 have 1 O at 0.98 to 1.00 Å, and face 1 O at 1.61 to 1.73 Å (O–H···O 165 to 173°). B1 and B2 have 4 O at 1.46 to 1.49 Å. B3 has 3 O (2 at 1.36 and 1 at 1.38 Å). O1, O4 and O9 have 1 H at 0.97 to 0.98 Å, 1 B at 1.46 to 1.48 Å and 1 Ca at 2.36 to 2.53 Å. O2 has 2 B at 1.46 Å (127° apart) and 2 Ca at 2.49 and 2.53 Å. O3 and O7 have 2 B at 1.36 to 1.49 Å (122 to 123° apart). O5 and O8 have 1 H at 0.98 to 0.99 Å and 1 B at 1.38 to 1.47 Å. O6, O10 and O11 have 2 H at 0.97 to 1.00 Å (106 to 107° apart) and 1 Ca at 2.35 to 2.50 Å. O12 has 2 H at 0.98 and 0.99 Å (105° apart). The shortest Ca–Ca distance is 3.98 Å.", "In that form the strongest bonds, judged by their lengths, form separate Ca₂H₂₂B₆O₂₂ and H₂O groups, and the shortest contact between those is H–O at 1.64 Å. Between atoms other than H it is O–O at 2.63 Å.", "What follows is of the first structure, and not of that form.", "Formation energy: −1.656 eV per atom, from fcc Ca (space group Fm-3m), H₂ molecules, α-rhombohedral B (space group R-3m) and O₂ molecules.", "Magnetism: no moments survive from a start with parallel spins.", "Band gap (r²SCAN+D4): 5.70 eV, direct, at Γ."]}, "run_times": {"this_calculation": ["The learned potential PET-MAD, first guess at the structure, which DFT may not use (116 atoms): 77 s on 4 vCPUs (AMD EPYC).", "r²SCAN+D4 single point, 2 runs (116 atoms, 12 k-points, spin-polarised): 67 to 77 s each on 16 vCPUs (Intel Xeon).", "r²SCAN+D4 relaxation, 6 runs (116 atoms): from 28 s (6 k-points, 9 steps) to 74 s (48 k-points, 2 steps) on 16 vCPUs, summing to 4.6 min.", "r²SCAN+D4 single point with band energies, 2 runs (116 atoms, 12 k-points): 32 s (bands at 15 k-points) and 58 s (bands at 55 k-points) on 16 vCPUs (Intel Xeon).", "Together these used 2.4 vCPU-hours."]}}